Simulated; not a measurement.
{"formula": "SrCaAsI", "space_group": "R3m", "property": "band gap", "method": {"name": "HSE06, without phonons or spin–orbit coupling, but for the values that name the coupling", "program": "dft", "known_error": "In our tests on 150 semiconductors to which it gave 1 to 4 eV, HSE06 missed the measured gap by 0.3 eV on average, and was up to about 1 eV too narrow in ionic ones."}, "notes": ["The change that spin–orbit coupling makes to the gap is from HSE06 made self-consistent with it.", "In our tests on 16 gaps under 4 eV, HSE06 with the coupling was 0.2 eV narrower than measured on average, and it can be 1 eV narrower in an ionic crystal.", "Coordinates of k are in the reciprocal axes of the conventional cell."], "values": {"band_gap_eV": 2.15, "gap_type": "indirect", "valence_top_at": "Γ", "conduction_bottom_at": "zone-boundary point k = (0, 0.5, 1)", "least_direct_gap_eV": 2.42, "least_direct_gap_at": "zone-boundary point k = (0, 0.5, 1)", "band_gap_with_spin_orbit_eV": 2.05, "least_direct_gap_with_spin_orbit_eV": 2.39}, "structure": {"cell": {"a": 4.475, "c": 22.756}, "sites": [["Sr", "3a", 0, 0, 0], ["Ca", "3a", 0, 0, 0.4649], ["As", "3a", 0, 0, 0.7379], ["I", "3a", 0, 0, 0.2302]], "relaxed_in": "r²SCAN+rVV10", "starting_structure": "a calculated one from the Open Quantum Materials Database"}, "ground_state": {"method": "r²SCAN+rVV10", "program": "dft", "energy_above_hull_meV_per_atom": 6, "band_gap_eV": 1.76, "band_gap_with_spin_orbit_eV": 1.67, "magnetic_order": "none"}, "run_times": {"this_property": ["HSE06 single point with band energies (4 atoms, 64 k-points, bands at 3 k-points): 26 s on 16 vCPUs (Intel Xeon).", "HSE06 single point (4 atoms, 32 k-points): 5 s on 16 vCPUs (Intel Xeon).", "HSE06+SOC single point (4 atoms, 32 k-points): 25 s on 16 vCPUs (Intel Xeon).", "Together these used 15 vCPU-minutes."]}}